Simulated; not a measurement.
{"formula": "C13H14N4O3S", "space_group": "P-1", "property": "Bader charges", "method": {"name": "r²SCAN+rVV10, with Bader's analysis of the density", "program": "our DFT code", "known_error": "In our tests on over 100 crystals, our DFT code's and VASP's mean charges of an element differed by 0.01 e in the median, and by about 0.3 e at most, in perchlorates, where our DFT code's match a calculation with all the electrons."}, "notes": ["Sites are numbered by element in the order of the structure's list, and are given only where an element's atoms differ by 0.05 e or more.", "A Bader charge is not an oxidation state: in a salt it's usually smaller, and in an alloy it also counts how the atoms share the space.", "Our own script averages the atoms' charges, and gives any maximum of the density on a bond between two like atoms of a non-metal or metalloid to those atoms.", "The remaining notes are on the crystal's structure and ground state.", "In a crystal of molecules, the gap in r²SCAN+rVV10 was typically 35 to 45% narrower than by G₀W₀ in our tests."], "values": {"mean_charges_e": {"C": 0.3, "H": 0.18, "O": -1.34, "N": -1.39, "S": 3.17}, "charges_of_unlike_sites_e": {"C1": -0.03, "C2": 0.0, "C3": -0.23, "C4": -0.01, "C5": -0.03, "C6": -0.03, "C7": 1.49, "C8": -0.03, "C9": 0.59, "C10": -0.04, "C11": 0.04, "C12": 0.48, "C13": 1.72, "H1": 0.07, "H2": 0.12, "H3": 0.08, "H4": 0.09, "H5": 0.06, "H6": 0.04, "H7": 0.11, "H8": 0.53, "H9": 0.53, "H10": 0.07, "H11": 0.12, "H12": 0.05, "H13": 0.51, "H14": 0.1, "O1": -1.38, "O2": -1.25, "O3": -1.38, "N1": -1.51, "N2": -1.37, "N3": -1.36, "N4": -1.31}, "mean_basin_volumes_Å3": {"C": 9.2, "H": 5.6, "O": 19.2, "N": 15.3, "S": 5.7}}, "structure": {"cell": {"a": 6.971, "b": 7.16, "c": 13.842, "alpha": 99.8, "beta": 96.58, "gamma": 97.55}, "sites": [["C", "2i", 0.036, 0.2379, 0.1799], ["C", "2i", 0.0312, 0.1789, 0.3477], ["C", "2i", 0.0533, 0.0073, 0.6936], ["C", "2i", 0.0508, 0.9502, 0.8599], ["C", "2i", 0.0749, 0.3015, 0.2822], ["C", "2i", 0.0952, 0.072, 0.7951], ["C", "2i", 0.1894, 0.277, 0.8201], ["C", "2i", 0.2974, 0.7016, 0.1688], ["C", "2i", 0.3941, 0.9053, 0.1967], ["C", "2i", 0.42, 0.6965, 0.5832], ["C", "2i", 0.4315, 1.0008, 0.2953], ["C", "2i", 0.4743, 0.8124, 0.6843], ["C", "2i", 0.4695, 0.8272, 0.8566], ["H", "2i", 0.0704, 0.3363, 0.1306], ["H", "2i", 0.0632, 0.2277, 0.4271], ["H", "2i", 0.0879, 1.0013, 0.939], ["H", "2i", 0.1371, 0.4493, 0.3128], ["H", "2i", 0.1774, 0.6858, 0.1084], ["H", "2i", 0.2424, 0.6521, 0.2319], ["H", "2i", 0.2823, 0.7305, 0.5491], ["H", "2i", 0.3496, 0.5901, 0.7477], ["H", "2i", 0.3542, 0.5985, 0.9165], ["H", "2i", 0.402, 0.6111, 0.1415], ["H", "2i", 0.3892, 0.9312, 0.3547], ["H", "2i", 0.401, 0.5431, 0.584], ["H", "2i", 0.446, 0.8198, 0.9985], ["H", "2i", 0.5303, 0.7333, 0.5369], ["O", "2i", 0.0568, 0.735, 0.4072], ["O", "2i", 0.241, 0.3631, 0.9067], ["O", "2i", 0.2644, 0.1734, 0.5726], ["N", "2i", 0.2135, 0.3552, 0.7391], ["N", "2i", 0.4267, 0.7301, 0.761], ["N", "2i", 0.425, 0.7382, 0.9287], ["N", "2i", 0.4438, 0.9895, 0.1225], ["S", "2i", 0.1187, 0.2064, 0.6374]], "relaxed_in": "r²SCAN+rVV10", "starting_structure": "a measured one from the Crystallography Open Database"}, "ground_state": {"method": "r²SCAN+rVV10", "program": "our DFT code", "energy_above_hull_meV_per_atom": 196, "magnetic_order": "none"}, "notes_on_the_results": {"notes": ["The basins leave out 4% of the cell, where the density is under 0.001 electrons per bohr³.", "The remaining notes are on the crystal's structure and ground state.", "Its volume ends 6% smaller than in the measured structure from which it began. The calculation leaves out thermal and zero-point expansion."]}, "run_times": {"this_property": ["Our DFT code, r²SCAN+rVV10 single point with Bader charges (70 atoms, 64 k-points): 94 s on 16 vCPUs (Intel Xeon)."]}}